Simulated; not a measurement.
{"material": "amorphous Hf₀.₆La₀.₄O₁.₈ on Si", "family": "amorphous insulators on silicon, germanium and other cubic channels", "design": {"channel": "Si", "host": "Hf", "guest": "La", "share": 0.4, "nitrogen": 0}, "what": "one cell of amorphous Hf₀.₆La₀.₄O₁.₈", "formula": "Hf21La14O63", "method": "Quenched from the melt with the learned potential PET-MAD, which also gave the vibrations, and relaxed with its cell in r²SCAN (our DFT code). The gap with vibrations is from one snapshot, so its difference from the gap at rest is noisy. A gap is at Γ. It passes over one filled level for every 20 anions, and up to as many empty ones that are spread over fewer than ten atoms. The optical permittivity is from r²SCAN in VASP.", "check_against_measurements": {"summary": "This method failed its check, against internal photoemission from one group on 12 channels and photoemission from seven groups on silicon. Between channels, a change in the insulator's conduction edge over the channel's valence edge was 0.68 eV off (root mean square), where 0.5 was allowed and predicting no change gives 0.70. A change of insulator was 0.69 eV off for electrons, against 0.64, and 0.87 for holes, against 0.92. Without silica, both were about twice as far off as predicting no change. Against internal photoemission, the conduction edges of insulators other than silica lay 0.5 eV too low on silicon, on average, and 0.5 eV too high on germanium. Barriers for holes were 0.7 eV too high on average, and Al₂O₃'s and HfO₂'s on silicon 0.9 to 2.3 eV too high. Nine of the alloy channels weren't compared, SiGe among them. The channel's gap, which the barrier for electrons subtracts, is unchecked, as are the density, the permittivity and the bonds.", "properties": {}}, "caveats": ["By our own rule, a cell is partly crystallised if its cations' strongest Bragg peak is over half a perfect crystal's. Glassy ones have 0.15 to 0.4 of it, and some lie between.", "The hybrid's gaps of these glasses can miss those of real films by about 2 eV either way. Silica's is 9.9 eV against a measured 8.9 (Afanas'ev and Stesmans, 2000)."], "quench_ps": 13.8, "partly_crystallised": false, "density_g_cm3": 7.739, "optical_permittivity_zz": 4.068, "gap_ev": {"r2scan": 4.394, "hse06": 5.47, "dielectric_dependent_pbe0": 6.183, "dielectric_dependent_pbe0_with_vibrations": 6.016}, "cations": {"Hf": {"anions_around": 6.19, "median_bond_angstrom": 2.093}, "La": {"anions_around": 7.286, "median_bond_angstrom": 2.478}}, "largest_force_left_ev_angstrom": 0.051, "structure_from_learned_potential": {"lattice_angstrom": [[11.287, 0.0, 0.0], [0.0, 11.287, 0.0], [0.0, 0.0, 11.287]], "sites_fractional": [["O", 0.9095, 0.6051, 0.0232], ["O", 0.8384, 0.04, 0.255], ["O", 0.1722, 0.9268, 0.6651], ["O", 0.4644, 0.7658, 0.4684], ["Hf", 0.0098, 0.5834, 0.8734], ["La", 0.4728, 0.6272, 0.021], ["O", 0.6726, 0.134, 0.0814], ["Hf", 0.5282, 0.2345, 0.0597], ["Hf", 0.1251, 0.5162, 0.3589], ["O", 0.1666, 0.2946, 0.0804], ["O", 0.701, 0.0472, 0.4867], ["Hf", 0.2063, 0.4804, 0.0634], ["O", 0.8743, 0.3558, 0.9309], ["O", 0.1392, 0.648, 0.0141], ["O", 0.3073, 0.553, 0.3991], ["Hf", 0.7629, 0.7165, 0.953], ["O", 0.7653, 0.5549, 0.5714], ["O", 0.6842, 0.249, 0.6804], ["Hf", 0.1457, 0.8888, 0.2818], ["La", 0.0148, 0.1975, 0.2745], ["O", 0.9349, 0.8794, 0.552], ["O", 0.3647, 0.6868, 0.6726], ["La", 0.4594, 0.4191, 0.3101], ["O", 0.1807, 0.1552, 0.5744], ["La", 0.2074, 0.8384, 0.9178], ["Hf", 0.2742, 0.1458, 0.0749], ["La", 0.0914, 0.3438, 0.6243], ["O", 0.5591, 0.4559, 0.729], ["Hf", 0.8066, 0.4484, 0.4272], ["O", 0.9757, 0.8188, 0.3125], ["O", 0.1022, 0.4392, 0.9207], ["O", 0.0805, 0.8578, 0.1066], ["O", 0.7113, 0.8266, 0.38], ["Hf", 0.8632, 0.928, 0.3945], ["Hf", 0.3261, 0.8523, 0.6049], ["La", 0.5941, 0.654, 0.6391], ["La", 0.7829, 0.4287, 0.1099], ["O", 0.8308, 0.6322, 0.8131], ["Hf", 0.6901, 0.719, 0.2291], ["O", 0.1444, 0.5505, 0.55], ["O", 0.9787, 0.4897, 0.7221], ["La", 0.7793, 0.4205, 0.7569], ["La", 0.3074, 0.1255, 0.4022], ["Hf", 0.542, 0.3254, 0.588], ["Hf", 0.8084, 0.1706, 0.5807], ["O", 0.4116, 0.9955, 0.5353], ["O", 0.4861, 0.4914, 0.5204], ["O", 0.6707, 0.3228, 0.453], ["O", 0.597, 0.861, 0.6446], ["O", 0.2071, 0.0443, 0.9468], ["O", 0.1067, 0.2267, 0.7999], ["O", 0.7281, 0.5581, 0.3016], ["O", 0.3403, 0.4968, 0.9328], ["O", 0.2405, 0.8171, 0.4462], ["O", 0.4045, 0.8179, 0.0021], ["La", 0.6775, 0.1672, 0.3002], ["Hf", 0.0325, 0.2738, 0.9474], ["O", 0.9285, 0.106, 0.6848], ["O", 0.1982, 0.0689, 0.2154], ["La", 0.9698, 0.6706, 0.6012], ["O", 0.8487, 0.3286, 0.2849], ["O", 0.8851, 0.3318, 0.5583], ["O", 0.1061, 0.01, 0.4039], ["O", 0.3423, 0.5304, 0.1701], ["O", 0.1613, 0.6928, 0.2735], ["O", 0.9597, 0.5454, 0.4158], ["O", 0.9203, 0.1063, 0.4519], ["O", 0.3743, 0.2398, 0.9398], ["O", 0.608, 0.339, 0.1882], ["O", 0.1442, 0.3418, 0.3822], ["O", 0.5239, 0.9978, 0.309], ["O", 0.371, 0.9193, 0.7735], ["O", 0.8382, 0.7729, 0.1344], ["O", 0.9669, 0.1598, 0.0691], ["O", 0.5997, 0.7105, 0.8616], ["O", 0.6325, 0.8533, 0.0982], ["Hf", 0.5685, 0.922, 0.4754], ["Hf", 0.348, 0.7168, 0.3333], ["O", 0.7736, 0.8827, 0.8986], ["O", 0.4415, 0.2638, 0.4503], ["O", 0.0753, 0.7179, 0.7858], ["O", 0.0654, 0.5056, 0.1865], ["Hf", 0.0141, 0.6969, 0.1499], ["O", 0.5051, 0.7142, 0.2341], ["Hf", 0.3201, 0.543, 0.5854], ["Hf", 0.4753, 0.9121, 0.1511], ["La", 0.8379, 0.9968, 0.0566], ["Hf", 0.4296, 0.3767, 0.8339], ["O", 0.4485, 0.2362, 0.7124], ["O", 0.4427, 0.0571, 0.0572], ["O", 0.3196, 0.8632, 0.2302], ["O", 0.573, 0.3686, 0.9502], ["Hf", 0.0492, 0.0227, 0.5786], ["O", 0.3949, 0.2433, 0.1897], ["O", 0.6727, 0.607, 0.0749], ["La", 0.2845, 0.1164, 0.7601], ["La", 0.5612, 0.9113, 0.8467], ["O", 0.2982, 0.4118, 0.6944]]}, "structure_after_r2scan": {"lattice_angstrom": [[11.254, -0.036, 0.312], [-0.036, 11.188, 0.003], [0.312, 0.003, 11.427]], "sites_fractional": [["O", 0.9035, 0.6074, 0.0249], ["O", 0.8202, 0.0422, 0.2614], ["O", 0.1758, 0.929, 0.6798], ["O", 0.4677, 0.7752, 0.4805], ["Hf", 0.0014, 0.5729, 0.8698], ["La", 0.4638, 0.6295, 0.0338], ["O", 0.6713, 0.1437, 0.079], ["Hf", 0.5266, 0.2375, 0.0542], ["Hf", 0.1364, 0.5241, 0.3515], ["O", 0.1592, 0.2942, 0.0769], ["O", 0.7118, 0.052, 0.4848], ["Hf", 0.1984, 0.4809, 0.055], ["O", 0.8749, 0.3582, 0.9337], ["O", 0.1312, 0.6466, 0.0104], ["O", 0.3135, 0.5597, 0.3932], ["Hf", 0.7574, 0.7203, 0.9577], ["O", 0.7695, 0.5513, 0.5685], ["O", 0.7002, 0.2553, 0.6671], ["Hf", 0.138, 0.8974, 0.2617], ["La", 0.0149, 0.2235, 0.2683], ["O", 0.933, 0.875, 0.5503], ["O", 0.3846, 0.6767, 0.6897], ["La", 0.4222, 0.401, 0.3084], ["O", 0.1878, 0.1498, 0.5645], ["La", 0.2018, 0.8343, 0.9147], ["Hf", 0.2699, 0.1463, 0.0693], ["La", 0.0931, 0.3329, 0.626], ["O", 0.5605, 0.4589, 0.7217], ["Hf", 0.8167, 0.4607, 0.4183], ["O", 0.9708, 0.8285, 0.3028], ["O", 0.1035, 0.435, 0.9133], ["O", 0.0753, 0.8565, 0.0957], ["O", 0.7033, 0.8258, 0.3857], ["Hf", 0.8574, 0.931, 0.3979], ["Hf", 0.3357, 0.843, 0.6269], ["La", 0.5973, 0.6573, 0.6399], ["La", 0.7719, 0.433, 0.1087], ["O", 0.8237, 0.6266, 0.8211], ["Hf", 0.6808, 0.7237, 0.234], ["O", 0.1411, 0.5241, 0.5406], ["O", 0.9683, 0.4775, 0.7218], ["La", 0.762, 0.4164, 0.7754], ["La", 0.3156, 0.1032, 0.3941], ["Hf", 0.5485, 0.3262, 0.5777], ["Hf", 0.8239, 0.186, 0.5532], ["O", 0.4067, 0.9937, 0.5477], ["O", 0.4771, 0.4845, 0.5177], ["O", 0.6913, 0.3213, 0.4536], ["O", 0.597, 0.8708, 0.6492], ["O", 0.2086, 0.0423, 0.9479], ["O", 0.1087, 0.2147, 0.8021], ["O", 0.7382, 0.5685, 0.2966], ["O", 0.3414, 0.5043, 0.9302], ["O", 0.2428, 0.7384, 0.5197], ["O", 0.3823, 0.8173, 0.0345], ["La", 0.6618, 0.1758, 0.3], ["Hf", 0.0303, 0.2706, 0.9459], ["O", 0.9402, 0.1306, 0.6598], ["O", 0.176, 0.0743, 0.2126], ["La", 0.9788, 0.6643, 0.5978], ["O", 0.844, 0.3391, 0.2682], ["O", 0.9209, 0.3302, 0.5015], ["O", 0.1477, 0.9604, 0.4245], ["O", 0.3267, 0.5116, 0.165], ["O", 0.1728, 0.71, 0.278], ["O", 0.9668, 0.5644, 0.4053], ["O", 0.9497, 0.0893, 0.435], ["O", 0.3726, 0.2446, 0.9399], ["O", 0.5873, 0.3484, 0.1824], ["O", 0.1725, 0.3499, 0.3503], ["O", 0.525, 0.0029, 0.3168], ["O", 0.3732, 0.9112, 0.79], ["O", 0.8312, 0.7773, 0.136], ["O", 0.9627, 0.1614, 0.0712], ["O", 0.5972, 0.7176, 0.8722], ["O", 0.6265, 0.8572, 0.1009], ["Hf", 0.5709, 0.9311, 0.4828], ["Hf", 0.3429, 0.7335, 0.3591], ["O", 0.7752, 0.8876, 0.9032], ["O", 0.4676, 0.2425, 0.4431], ["O", 0.0762, 0.7034, 0.7802], ["O", 0.062, 0.5159, 0.1875], ["Hf", 0.004, 0.6954, 0.1481], ["O", 0.4933, 0.7204, 0.2445], ["Hf", 0.3148, 0.5542, 0.5837], ["Hf", 0.4694, 0.9164, 0.1564], ["La", 0.8333, 0.9994, 0.0668], ["Hf", 0.4265, 0.3822, 0.8267], ["O", 0.4535, 0.2394, 0.7078], ["O", 0.4457, 0.0542, 0.0487], ["O", 0.322, 0.8944, 0.2747], ["O", 0.5775, 0.368, 0.937], ["Hf", 0.0583, 0.0116, 0.5751], ["O", 0.3879, 0.2239, 0.1894], ["O", 0.662, 0.6128, 0.0815], ["La", 0.2875, 0.1123, 0.7535], ["La", 0.567, 0.9177, 0.8534], ["O", 0.2966, 0.4199, 0.6963]]}, "run_times": ["r²SCAN and HSE06 on the channel's crystal in our DFT code (8 atoms): 26 s on 16 vCPUs (Intel Xeon).", "melt, quench and vibrations of the glass with PET-MAD, 6 runs (98 atoms): 1,473 to 1,861 s each on 4 vCPUs (AMD EPYC).", "r²SCAN relaxation of the glass in our DFT code, 6 runs (98 atoms): 194 to 507 s each on 16 vCPUs (AMD EPYC, Intel Xeon).", "levels of the glass in our DFT code, once with HSE06 and twice with dielectric-dependent PBE0, 6 runs (98 atoms): 481 to 1,260 s each on 16 vCPUs (AMD EPYC, Intel Xeon).", "melt and quench of the insulator on the channel with PET-MAD, 10 runs (216 atoms): 485 to 1,063 s each on 16 vCPUs (AMD EPYC, Intel Xeon).", "r²SCAN relaxation of the stack in our DFT code, 10 runs (216 atoms): 216 to 613 s each on 16 vCPUs (Intel Xeon)."]}